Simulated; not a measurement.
{"formula": "Y3RuO7", "space_group": "C222_1", "property": "altermagnetism and spin splitting", "method": {"name": "r²SCAN", "program": "dft", "known_error": "Its classing of a given order agreed with a second analysis for all 137 antiferromagnets in our tests, and r²SCAN overstated the largest splitting by 40% in the one metal that we set against photoemission (Yang et al., arXiv:2405.12575)."}, "notes": ["These values belong to the calculated collinear order, which may well not be the real one, and another order would have others.", "A mean splitting is over a k-mesh with points where symmetry allows no splitting, which in our tests made it typically 5% too low, and can hide most of a small one.", "The search can miss an order that alternates from cell to cell, which would be no altermagnet. In our tests on 166 altermagnets that such a search had put below all other sorts of order, a missed one cut that lead by over 25% in a quarter of them, and lay below the altermagnet in two.", "The remaining notes are on the crystal's structure and ground state.", "r²SCAN can choose the wrong magnetic order, or give one to a crystal that really has none."], "caution": "The crystal's structure or ground state is in some doubt; see the notes after the results.", "structure": {"cell": {"a": 7.414, "b": 10.412, "c": 7.361}, "sites": [["Y", "4a", 0.0211, 0, 0], ["Y", "8c", 0.2329, 0.2682, 0.7542], ["Ru", "4a", 0.5002, 0, 0], ["O", "4b", 0, 0.1301, 0.25], ["O", "4b", 0, 0.5664, 0.25], ["O", "4b", 0, 0.8622, 0.25], ["O", "8c", 0.187, 0.3752, 0.0341], ["O", "8c", 0.2, 0.3773, 0.4739]], "relaxed_in": "r²SCAN", "starting_structure": "a calculated one from the Alexandria database"}, "values": {"is_altermagnet": true, "largest_spin_moment_within_a_sphere_μB": 1.56, "wave_type": "d", "mean_splitting_in_the_top_1_eV_of_filled_states_eV": 0.02, "mean_splitting_in_the_bottom_1_eV_of_empty_states_eV": 0.008, "largest_splitting_in_those_filled_states_eV": 0.128, "is_clearly_below_other_sorts_of_order": null, "best_other_order_less_best_altermagnet_meV_per_magnetic_atom": 1.4}, "ground_state": {"method": "r²SCAN", "program": "dft", "energy_above_hull_meV_per_atom": 0, "magnetic_order": "antiferromagnetic"}, "notes_on_the_results": {"notes": ["In the calculated order, spins are opposed in all of the Ru–Ru pairs at 3.68 Å. The real crystal's pattern can be another.", "It is an altermagnet, of d-wave type. No translation or inversion takes one spin's atoms to the other's, but a twofold rotation does. So the two spins' bands are split, with a sign that changes across two surfaces through Γ. Of the orders that were searched, the best that isn't an altermagnet lies 1.4 meV per Ru higher. That compares the best order of each sort on the structure and k-points of the search's rougher runs, and so leaves out what each gains by relaxing. Some planes of its magnetic atoms lie 6.0 Å apart, and with the spins reversed in every other period across those it would be no altermagnet. With no atom moved, that order lies 1.4 meV per Ru higher. The energy that is given for the best other order counts that one too.", "The splittings leave out spin–orbit coupling, and are between each band and the same band of the other spin at its k-point. The largest splitting found in the top 1 eV of the filled states is 0.13 eV, between −0.37 and −0.24 eV from the valence top, at a point near k = (0.12, 0.5, 0.38). Bands are paired in order of energy, which understates a splitting where they cross. Here k is in the reciprocal axes of the conventional cell.", "The remaining notes are on the crystal's structure and ground state.", "Without a U, the gap in r²SCAN of a compound with moments on an open d shell can be several times too narrow.", "The ground state leaves out spin–orbit coupling, which is strong on Ru, and can change or remove the moments, and with them the order and any gap."]}, "run_times": {"this_property": ["r²SCAN single point, 2 runs (spin-polarised): 14 s (22 atoms, 48 k-points) and 22 s (44 atoms, 24 k-points) on 16 vCPUs (AMD EPYC)."]}}